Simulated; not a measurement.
{"formula": "Sr4Nb2O9", "space_group": "P-1", "property": "band gap", "method": {"name": "HSE06, without phonons or spin–orbit coupling, but for the values that name the coupling", "program": "dft", "known_error": "In our tests on 25 oxides of early transition metals to which it gave 2 to 4 eV, HSE06 missed the measured gap, mostly an edge of absorption, by 0.4 eV on average, and was usually too wide."}, "notes": ["HSE06's band edges were sought on its k-mesh, at points where the ground state's bands lie at or near their edges, and where its own levels pointed to a narrower gap. So a place that symmetry doesn't fix is usually taken from those bands, and is only rough.", "Coordinates of k are in the reciprocal axes of the conventional cell."], "caution": "The crystal's structure or ground state is in some doubt; see the notes after the results.", "values": {"band_gap_eV": 3.04, "gap_type": "indirect", "valence_top_at": "zone-boundary point k = (0.5, 0, 0)", "conduction_bottom_at": "Γ", "least_direct_gap_eV": 3.15, "least_direct_gap_at": "near k = (0.05, −0.02, 0.01)", "band_gap_with_spin_orbit_eV": 3.04}, "structure": {"cell": {"a": 5.787, "b": 5.803, "c": 14.895, "alpha": 89.99, "beta": 88.73, "gamma": 60.2}, "sites": [["Sr", "2i", -0.0037, 0.0138, 0.236], ["Sr", "2i", 0.3173, 0.3407, 0.0782], ["Sr", "2i", 0.3346, 0.3187, 0.5717], ["Sr", "2i", 0.3422, 0.3409, 0.3345], ["Nb", "1a", 0, 0, 0], ["Nb", "1b", 0, 0, 0.5], ["Nb", "2i", 0.3501, 0.3228, 0.8354], ["O", "2i", 0.1049, 0.4698, 0.7443], ["O", "2i", 0.1167, 0.1923, 0.9124], ["O", "2i", 0.1322, 0.6834, 0.9153], ["O", "2i", 0.2046, 0.9279, 0.6169], ["O", "2i", 0.2343, 0.1197, 0.4436], ["O", "2i", 0.2493, 0.6413, 0.453], ["O", "2i", 0.3585, 0.8337, 0.0513], ["O", "2i", 0.4155, 0.5624, 0.2057], ["O", "2i", 0.4437, 0.0242, 0.2092]], "relaxed_in": "r²SCAN", "starting_structure": "a calculated one from the Alexandria database"}, "ground_state": {"method": "r²SCAN", "program": "dft", "energy_above_hull_meV_per_atom": 29, "band_gap_eV": 2.13, "magnetic_order": "none"}, "notes_on_the_results": {"notes": ["Spin–orbit coupling doesn't change the gap in r²SCAN on this structure, and so is taken not to change HSE06's.", "The remaining notes are on the crystal's structure and ground state.", "The crystal lies 29 meV per atom above another structure of this formula, one from the Materials Project in space group P6_3/m."]}, "run_times": {"this_property": ["HSE06 single point with band energies (30 atoms, 24 k-points, bands at 6 k-points): 36 s on 32 vCPUs (AMD EPYC).", "r²SCAN+SOC single point with band energies (30 atoms, 24 k-points, with a search for the band edges over many further k-points): 44 s on 16 vCPUs (AMD EPYC).", "Together these used 31 vCPU-minutes.", "Of these, the runs added for a study of the band edges with spin–orbit coupling (methods run: r²SCAN+SOC) used 12 vCPU-minutes.", "A calculation may also rest on runs that weren't added for it."]}}